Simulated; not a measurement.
{"material": "amorphous SiO₂/largely crystalline HfO₂ with an oxide layer of 75% Li and 25% Th", "family": "dipole layers between amorphous silica and largely crystalline hafnia", "design": {"dopant": "Th", "codopant": "Li", "share": 75}, "added_cations_1e14_per_cm2": {"Li": 5.44, "Th": 1.81}, "method": "Learned potentials made this structure. NEP89 quenched the two films, and PET-MAD relaxed them, and then, with every mass set to 25 u, melted the middle of the stack at 5000 K, held it at 3200 K for 4.5 ps, cooled it to 1400 K in 9 ps and then to 100 K, and relaxed it. r²SCAN at 500 eV (PAW, Γ point, dipole correction) then relaxed it for up to 12 steps, towards 0.12 eV/Å. Atoms tagged 0 stayed where the potentials put them, and those tagged 2 moved as one body. The undoped stacks' and crystalline oxides' values were calculated beforehand in the DFT code, with the same PAW files. A threshold shift is the vacuum step of a blank, which is the same stack with a layer of HfO₂, less this stack's.", "check_against_measurements": "This method missed its check: for six elements, differences between mean shifts were 0.32 V off, where 0.25 was allowed and predicting no change gives 0.44. That supports a large change's direction, and not its size. The other quantities are unchecked. No measured shift was compared for Li. No measured shift was compared for Th.", "limits": "There is no silicon channel, gate metal or fixed charge, and the layer was put at the interface by hand. The potentials have no explicit long-range electrostatics. PET-MAD's energies favour large dipoles more than r²SCAN's do, so it probably exaggerates differences between layers. The slab's free faces can set its gap. The melt's height is fixed by an assumed volume for each oxide, which the added thickness mostly repeats.", "note": "This is one small glass. Its step scatters from glass to glass by 0.6 to 1.2 V, depending on the layer, so only the mean of many is a prediction. A state's shares are as the DFT code divides it among the atoms, and another division would give other shares.", "zero_of_the_shifts": "The blank only adds HfO₂ to HfO₂, which should shift nothing, yet its vacuum step lies 0.26 ± 0.05 V from that of the stack with no layer, for an unknown cause. So the zero of these shifts is unsure by about that much, and those from the blank were mostly more negative than the measured ones.", "threshold_shift_of_all_cells_V": {"mean": -0.895, "standard_error": 0.072, "cells": 128, "mean_from_the_stack_with_no_layer": -0.631}, "r2SCAN": {"vacuum_step_hafnia_less_silica_eV": -0.484, "slab_gap_eV": 4.22, "highest_filled_state_shares": {"O": 0.95, "Si": 0.0, "Hf": 0.05, "Li": 0.0, "Th": 0.0}, "lowest_empty_state_shares": {"O": 0.52, "Si": 0.02, "Hf": 0.42, "Li": 0.02, "Th": 0.02}, "threshold_shift_V": -1.156, "largest_force_left_eV_per_angstrom": 0.085, "dopants": {"Li": {"effective_coordination_number": 3.26, "oxygen_bond_angstrom": 1.971, "share_of_its_oxygens_on_Si": 0.45, "share_of_its_oxygens_on_Hf": 0.7}, "Th": {"effective_coordination_number": 5.52, "oxygen_bond_angstrom": 2.347, "share_of_its_oxygens_on_Si": 0.38, "share_of_its_oxygens_on_Hf": 0.62}}, "Si_O_Si_bridges": 43, "oxygens_on_one_Si": 11, "O_O_bonds": 0}, "HSE06_on_that_structure": {"vacuum_step_hafnia_less_silica_eV": -0.592, "slab_gap_eV": 5.312}, "structure_from_the_learned_potentials": {"cell_angstrom": [10.5, 10.5, 28.0], "elements": "O O Si O Si O Si O O O O Si O Si O O Si O O O O O O Si O O O O Si O O O Si Si Si O O Si O O Si O Si O O Si Si O O Si O Si Si O Si Si O O O O O O O O O O O Si O O Si Si O O Hf Hf O O O Hf Hf O O O O Hf Hf O Hf O Hf Hf O O O O O O O Hf Hf O O O O O O O O O Hf Hf O O O Hf Hf O O Hf O Hf O O O O Hf O Hf Hf O Hf Hf O O O O O Hf O Hf O O O Li O Li O Li O O Th O Li Li Th O Li O", "tags": "000011001110110101010000001100001000010110110011101011110100011001001010111221221112122122212111212211112111122112121222212221112221122212121221111111111111111", "positions_angstrom": [[2.664, 7.051, 7.568], [5.564, 3.476, 8.039], [6.219, 0.589, 7.069], [2.446, 10.055, 8.979], [5.895, 8.016, 13.658], [7.916, 10.03, 10.955], [6.163, 3.412, 6.538], [1.375, 8.033, 5.535], [2.76, 3.368, 17.876], [6.8, 6.785, 10.131], [10.103, 7.475, 12.211], [8.824, 4.387, 7.356], [5.428, 7.296, 12.25], [5.691, 2.817, 11.627], [7.292, 1.156, 8.181], [6.197, 9.612, 13.049], [5.41, 6.345, 6.045], [4.145, 7.081, 9.917], [6.736, 7.254, 5.736], [10.371, 10.247, 10.087], [0.376, 8.959, 7.786], [8.032, 5.595, 8.036], [9.531, 3.603, 8.597], [0.558, 3.048, 8.619], [3.46, 4.846, 8.617], [6.916, 9.828, 6.334], [2.904, 10.5, 15.701], [5.877, 1.203, 11.471], [0.179, 8.973, 6.188], [4.008, 6.889, 5.351], [3.392, 2.081, 8.639], [5.607, 4.732, 5.721], [0.797, 4.147, 11.454], [7.649, 8.38, 6.526], [3.836, 6.4, 8.494], [9.908, 4.815, 6.216], [5.872, 1.86, 6.072], [9.416, 0.113, 11.383], [5.21, 6.528, 7.643], [1.234, 8.054, 10.132], [8.715, 3.006, 12.154], [7.77, 8.082, 8.137], [5.484, 7.581, 10.676], [9.47, 6.813, 9.782], [9.162, 8.438, 5.889], [3.307, 0.58, 8.017], [8.032, 6.793, 9.104], [9.812, 10.191, 12.845], [1.121, 5.643, 10.928], [0.934, 4.253, 6.11], [7.455, 7.88, 14.282], [4.21, 3.451, 8.903], [6.376, 10.165, 11.55], [8.901, 7.587, 16.492], [0.987, 9.365, 9.244], [3.095, 9.706, 14.221], [0.987, 2.714, 5.489], [4.756, 3.388, 10.44], [1.383, 4.032, 7.64], [1.86, 5.415, 5.477], [4.829, 0.07, 7.765], [1.071, 3.126, 10.153], [9.126, 1.731, 11.206], [2.594, 0.757, 6.562], [7.766, 3.491, 6.557], [9.68, 4.202, 11.699], [0.278, 0.039, 5.681], [2.464, 6.873, 5.947], [5.603, 9.202, 10.481], [0.528, 1.597, 7.87], [0.218, 6.992, 10.837], [1.073, 1.298, 6.34], [7.59, 5.699, 17.903], [8.91, 2.722, 13.725], [8.335, 3.125, 15.565], [2.444, 8.703, 22.228], [0.974, 8.706, 20.835], [0.502, 2.335, 16.185], [8.945, 8.714, 20.628], [2.446, 1.701, 22.228], [9.269, 8.744, 18.164], [0.256, 9.232, 16.638], [8.45, 1.858, 17.174], [1.298, 10.455, 22.649], [2.122, 0.962, 18.131], [2.445, 5.199, 22.226], [10.362, 3.453, 21.113], [3.587, 2.905, 15.182], [7.699, 5.205, 22.212], [3.743, 6.952, 22.598], [5.108, 6.954, 21.123], [3.973, 1.828, 18.554], [3.742, 10.452, 22.603], [7.213, 4.77, 15.154], [7.363, 9.336, 18.195], [5.039, 1.218, 16.975], [8.945, 1.704, 20.631], [4.918, 3.256, 12.976], [0.977, 5.202, 20.83], [5.106, 10.454, 21.125], [3.627, 5.044, 18.38], [6.382, 2.491, 15.058], [2.432, 6.0, 17.058], [3.506, 8.436, 17.446], [3.691, 8.708, 20.642], [5.55, 6.495, 14.55], [9.607, 4.55, 16.447], [5.059, 3.541, 19.018], [4.914, 10.48, 19.07], [6.22, 8.705, 20.829], [5.109, 3.453, 21.122], [9.417, 5.29, 18.311], [10.258, 3.529, 18.964], [6.223, 1.702, 20.836], [4.902, 5.213, 16.728], [10.364, 6.954, 21.111], [5.448, 8.633, 18.442], [8.996, 6.957, 22.581], [6.552, 10.452, 22.647], [7.698, 8.705, 22.214], [8.948, 5.206, 20.628], [4.768, 1.376, 15.047], [1.298, 3.454, 22.649], [8.994, 10.456, 22.591], [3.694, 1.7, 20.642], [3.331, 5.486, 14.587], [2.009, 9.692, 17.331], [1.781, 8.888, 13.954], [7.7, 1.703, 22.218], [10.36, 10.456, 21.115], [3.743, 3.449, 22.598], [5.15, 4.415, 14.723], [10.301, 1.817, 17.943], [6.223, 5.205, 20.828], [6.553, 3.457, 22.644], [1.301, 6.951, 22.644], [10.178, 7.042, 18.918], [8.993, 3.455, 22.584], [3.946, 6.951, 15.927], [3.694, 5.2, 20.642], [7.245, 6.619, 16.006], [0.976, 1.705, 20.833], [6.554, 6.956, 22.642], [10.245, 10.434, 18.86], [7.824, 9.996, 8.992], [7.211, 3.414, 11.64], [2.271, 1.947, 16.37], [1.546, 3.689, 12.803], [6.938, 0.792, 17.852], [4.361, 8.604, 14.463], [0.392, 6.302, 14.648], [1.35, 4.55, 15.18], [5.041, 6.745, 19.052], [8.116, 2.253, 9.319], [6.291, 5.143, 18.936], [10.045, 8.328, 14.244], [3.696, 0.492, 13.443], [3.037, 2.523, 12.945], [5.77, 7.809, 16.651]]}, "structure_after_r2SCAN": {"cell_angstrom": [10.5, 10.5, 28.0], "elements": "O O Si O Si O Si O O O O Si O Si O O Si O O O O O O Si O O O O Si O O O Si Si Si O O Si O O Si O Si O O Si Si O O Si O Si Si O Si Si O O O O O O O O O O O Si O O Si Si O O Hf Hf O O O Hf Hf O O O O Hf Hf O Hf O Hf Hf O O O O O O O Hf Hf O O O O O O O O O Hf Hf O O O Hf Hf O O Hf O Hf O O O O Hf O Hf Hf O Hf Hf O O O O O Hf O Hf O O O Li O Li O Li O O Th O Li Li Th O Li O", "tags": "000011001110110101010000001100001000010110110011101011110100011001001010111221221112122122212111212211112111122112121222212221112221122212121221111111111111111", "positions_angstrom": [[2.664, 7.051, 7.568], [5.564, 3.476, 8.039], [6.219, 0.589, 7.069], [2.446, 10.055, 8.979], [5.827, 7.997, 13.603], [7.94, 9.983, 10.961], [6.163, 3.412, 6.538], [1.375, 8.033, 5.535], [2.589, 3.295, 17.662], [6.824, 6.763, 10.123], [10.015, 7.484, 12.11], [8.824, 4.387, 7.356], [5.391, 7.303, 12.186], [5.664, 2.749, 11.574], [7.292, 1.156, 8.181], [6.148, 9.616, 13.0], [5.41, 6.345, 6.045], [4.143, 7.086, 9.902], [6.736, 7.254, 5.736], [10.384, 10.231, 10.081], [0.376, 8.959, 7.786], [8.032, 5.595, 8.036], [9.531, 3.603, 8.597], [0.558, 3.048, 8.619], [3.46, 4.846, 8.617], [6.916, 9.828, 6.334], [2.729, 10.437, 15.527], [5.878, 1.157, 11.34], [0.179, 8.973, 6.188], [4.008, 6.889, 5.351], [3.392, 2.081, 8.639], [5.607, 4.732, 5.721], [0.749, 4.133, 11.421], [7.649, 8.38, 6.526], [3.836, 6.4, 8.494], [9.908, 4.815, 6.216], [5.872, 1.86, 6.072], [9.434, 0.09, 11.381], [5.21, 6.528, 7.643], [1.263, 8.039, 10.119], [8.681, 2.989, 12.08], [7.77, 8.082, 8.137], [5.502, 7.574, 10.625], [9.521, 6.801, 9.691], [9.162, 8.438, 5.889], [3.307, 0.58, 8.017], [8.053, 6.792, 9.094], [9.854, 10.189, 12.841], [1.114, 5.63, 10.927], [0.934, 4.253, 6.11], [7.369, 7.827, 14.223], [4.21, 3.451, 8.903], [6.383, 10.133, 11.497], [8.776, 7.408, 16.425], [0.997, 9.355, 9.242], [2.986, 9.601, 14.093], [0.987, 2.714, 5.489], [4.739, 3.399, 10.43], [1.383, 4.032, 7.64], [1.86, 5.415, 5.477], [4.829, 0.07, 7.765], [1.077, 3.109, 10.141], [9.108, 1.703, 11.153], [2.594, 0.757, 6.562], [7.766, 3.491, 6.557], [9.622, 4.194, 11.591], [0.278, 0.039, 5.681], [2.464, 6.873, 5.947], [5.653, 9.18, 10.392], [0.528, 1.597, 7.87], [0.222, 6.984, 10.794], [1.073, 1.298, 6.34], [7.414, 5.537, 17.764], [8.888, 2.699, 13.636], [8.208, 3.018, 15.454], [2.274, 8.604, 22.045], [0.803, 8.607, 20.651], [0.346, 2.234, 16.027], [8.774, 8.616, 20.444], [2.276, 1.602, 22.044], [9.099, 8.648, 18.038], [0.066, 9.154, 16.448], [8.333, 1.745, 17.05], [1.128, 10.356, 22.466], [1.946, 0.874, 17.943], [2.275, 5.1, 22.042], [10.192, 3.354, 20.929], [3.453, 2.794, 15.005], [7.528, 5.106, 22.029], [3.573, 6.853, 22.415], [4.938, 6.855, 20.939], [3.8, 1.739, 18.358], [3.572, 10.354, 22.42], [7.055, 4.65, 15.033], [7.198, 9.23, 18.033], [4.845, 1.121, 16.777], [8.775, 1.605, 20.447], [4.853, 3.068, 12.925], [0.806, 5.103, 20.646], [4.936, 10.355, 20.942], [3.451, 4.96, 18.208], [6.312, 2.325, 14.954], [2.271, 5.936, 16.882], [3.339, 8.378, 17.262], [3.52, 8.609, 20.459], [5.437, 6.429, 14.427], [9.465, 4.467, 16.295], [4.876, 3.446, 18.832], [4.753, 10.404, 18.888], [6.05, 8.606, 20.646], [4.939, 3.354, 20.939], [9.258, 5.211, 18.147], [10.108, 3.446, 18.789], [6.052, 1.603, 20.652], [4.738, 5.126, 16.579], [10.193, 6.855, 20.928], [5.26, 8.544, 18.279], [8.825, 6.858, 22.397], [6.382, 10.353, 22.464], [7.527, 8.606, 22.031], [8.778, 5.107, 20.444], [4.666, 1.281, 14.842], [1.128, 3.355, 22.466], [8.823, 10.358, 22.407], [3.524, 1.602, 20.458], [3.214, 5.408, 14.432], [1.823, 9.611, 17.139], [1.772, 8.602, 13.958], [7.53, 1.604, 22.035], [10.19, 10.358, 20.932], [3.572, 3.35, 22.415], [4.993, 4.336, 14.625], [10.192, 1.722, 17.799], [6.052, 5.106, 20.645], [6.383, 3.358, 22.46], [1.13, 6.852, 22.46], [10.032, 6.951, 18.774], [8.823, 3.356, 22.4], [3.794, 6.892, 15.744], [3.524, 5.101, 20.458], [7.096, 6.491, 15.903], [0.806, 1.606, 20.65], [6.384, 6.857, 22.458], [10.125, 10.316, 18.697], [7.806, 9.988, 9.002], [7.167, 3.381, 11.595], [2.124, 1.803, 16.118], [1.446, 3.616, 12.766], [6.802, 0.683, 17.674], [4.334, 8.601, 14.383], [0.219, 6.173, 14.486], [1.212, 4.455, 15.102], [4.858, 6.648, 18.873], [8.145, 2.224, 9.324], [6.091, 5.01, 18.762], [9.945, 8.214, 14.189], [3.523, 0.371, 13.247], [2.887, 2.382, 12.866], [5.62, 7.694, 16.522]]}, "run_times": ["melt and quench of 2 cells with the learned potential PET-MAD, 64 runs (159 atoms): 2,558 to 6,768 s each on 4 vCPUs (AMD EPYC, Intel Xeon).", "r²SCAN relaxation, 128 runs (159 atoms): 116 to 1,027 s each on 16 vCPUs (AMD EPYC, Intel Xeon).", "HSE06 single point, 4 runs (159 atoms): 545 to 753 s each on 16 vCPUs (Intel Xeon)."]}